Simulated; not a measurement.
{"formula": "CuAg2Au", "space_group": "P4/nmm", "property": "optical response and colour of a metal", "method": {"name": "r²SCAN", "program": "dft", "known_error": "In our tests on 21 metals, its reflectance near 633 nm missed the measured one by 4 percentage points in the median, but by 19 to 28 in copper, TiN and AuAl₂, and in an earlier test by 38 in VN."}, "notes": ["The spectrum is that of independent particles, without local fields or spin–orbit coupling. The free electrons' damping isn't calculated, but taken as 0.1 eV. The transitions between bands are smeared by 0.1 eV, and their lifetimes, which would smooth peaks and dips, are left out.", "A reflectance is a flat surface's at normal incidence, and the colour is that of its mirror reflection in daylight. They and ε are means over polarisations. The film is free-standing and has that mean ε, and the sunlight is AM1.5G. The sphere is far smaller than the wavelength, and a value for a range is a mean over photon energy.", "r²SCAN puts the filled d bands of Cu, Ag and Au too high, so any transitions from them begin too low, in a true metal by some tenths of an eV.", "The lowest plasmon is taken as the first energy at which ε₁ rises through zero with an ε₂ under 2, or under 5 if that zero is sharp."], "values": {"unscreened_plasma_energy_of_free_electrons_eV": 7.95, "least_unscreened_plasma_energy_over_polarisations_eV": 7.48, "polarisation_of_plasmon_and_onset": "none, as they are those of the mean ε", "lowest_plasmon_eV": null, "interband_onset_eV": null, "reflectance_percent": {"450 nm": 55, "550 nm": 74, "633 nm": 90, "650 nm": 92}, "permittivity_at_633_nm": {"ε1": -13, "ε2": 2.9}, "interband_ε2": {"0.5 eV": 95, "0.75 eV": 30, "1 eV": 9.9, "1.25 eV": 4.7, "1.5 eV": 2.6, "2 eV": 2.3, "3 eV": 5.1, "5 eV": 4.4}, "plasmonic_quality_−ε1/ε2_at_633_nm": 4.6, "colour_CIELAB": {"L*": 90, "a*": 4, "b*": 17, "C*": 18}, "sunlight_absorbed_by_an_opaque_piece_percent": 17, "daylight_through_a_10_nm_film_percent": 53, "width_of_hyperbolic_range_eV": 0.0, "absorption_of_a_small_sphere_in_water_um2_per_um3": {"400 to 700 nm": 35, "700 to 1350 nm": 0.76}, "mean_interband_ε2_from_800_to_2500_nm": 21}, "structure": {"origin_choice": 2, "cell": {"a": 4.126, "c": 7.463}, "sites": [["Cu", "2a", 0.75, 0.25, 0], ["Ag", "2b", 0.75, 0.25, 0.5], ["Ag", "2c", 0.25, 0.25, 0.2296], ["Au", "2c", 0.25, 0.25, 0.7767]], "relaxed_in": "r²SCAN", "starting_structure": "a calculated one from the Alexandria database"}, "ground_state": {"method": "r²SCAN", "program": "dft", "energy_above_hull_meV_per_atom": 29, "magnetic_order": "none"}, "notes_on_the_results": {"notes": ["The free electrons' plasma energy is 7.95 eV (8.2 across c and 7.5 along c). The mean ε₁ first rises through zero at 7.01 eV, but with an ε₂ of 2.8 that is too damped to count as a plasmon. With such a loss a zero counts only if its width is under a fifth of its energy, and this one's width is more than that energy. The mean ε has no plasmon up to 24 eV.", "Up to 8 eV, the mean ε₂ of the transitions between bands has a local peak of 6.1 at 3.8 eV. It is already over 1 at 0.3 eV, the lowest energy that is looked at, so no onset is given.", "Between 0.5 and 5 eV, a small sphere of it in water absorbs with its most prominent peak at 3.24 eV, where its cross-section for each volume is 67 μm² per μm³ and ε is −2.2 + 4.7i for the polarisation that absorbs most. By 5 eV that cross-section has risen further, to 90. The sphere's plasmon needs ε₁ near −3.5 and a small ε₂."]}, "run_times": {"this_property": ["r²SCAN single point with independent-particle optics (8 atoms, 486 k-points, 119 bands, k·p interpolation between the k-points): 56 s on 4 vCPUs (AMD EPYC)."]}}